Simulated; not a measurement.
{"formula": "FePS", "space_group": "P2_1/c", "property": "Mössbauer parameters", "of": {"nucleus": "57Fe"}, "method": {"name": "r²SCAN", "program": "dft", "known_error": "In our tests its isomer shifts missed 37 measured ones by 0.07 mm/s on average, and its splittings were typically a quarter off, but far more in FeSi, FeP and FeSe and where d orbitals are nearly degenerate."}, "notes": ["The parameters are for atoms at rest. The splitting has the sign of eQVzz, for the excited nucleus's tabulated quadrupole moment Q of +160 mb (Stone, IAEA, INDC(NDS)-0833, 2021).", "The isomer shift is against α-iron, at room temperature, from the density at the nucleus by a straight line that is fitted to measured shifts."], "caution": "The crystal's structure or ground state is in some doubt; see the notes after the results.", "structure": {"cell": {"a": 5.499, "b": 5.489, "c": 5.543, "beta": 111.1}, "sites": [["Fe", "4e", 0.2235, 0.0008, 0.2074], ["P", "4e", 0.3524, 0.6263, 0.1266], ["S", "4e", 0.1596, 0.1255, 0.8161]], "relaxed_in": "r²SCAN", "starting_structure": "a calculated one from the Materials Project"}, "values": {"sites": {"Fe": {"isomer_shift_mm_per_s": 0.09, "quadrupole_splitting_mm_per_s": -1.09, "Vzz_1e21_V_per_m2": -6.47, "asymmetry": 0.24, "Vzz_axis": "along its bonds to P and S"}}}, "ground_state": {"method": "r²SCAN", "program": "dft", "energy_above_hull_meV_per_atom": 37, "magnetic_order": "none"}, "notes_on_the_results": {"notes": ["By Löwdin's projections, Fe's d orbitals hold 7.04 electrons, and dxy + dx²−y² − (dxz + dyz)/2 − dz² is −0.24, with z along the axis of Vzz. These counts move charge from anions to cations, so they compare only between sites with like neighbours, and to about 0.03 electron. A positive imbalance makes Vzz more positive, but uneven p orbitals, which aren't counted, often outweigh it.", "The remaining notes are on the crystal's structure and ground state.", "The crystal lies 37 meV per atom above another structure of this formula, one from our own calculations in space group P2_1/c too but with its atoms arranged differently.", "At its size, the gap in r²SCAN is typically 20 to 40% too narrow, by our tests, and can be under half the real one."]}, "run_times": {"this_property": ["r²SCAN single point with electric field gradients (12 atoms, 240 k-points): 10 s on 4 vCPUs (AMD EPYC).", "r²SCAN single point (12 atoms, 240 k-points): 13 s on 4 vCPUs (AMD EPYC).", "Together these used 92 vCPU-seconds."]}}